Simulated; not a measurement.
{"formula": "Ba5Y8Co4O21", "space_group": "I4/m", "property": "relaxed structure and formation energy", "method": {"name": "r²SCAN+U (U = 2.3 eV on Co)", "program": "dft", "known_error": "On oxides and halides with a U in our tests, it missed measured formation enthalpies by 0.03 eV per atom and volumes by 1% on average. Its competing phases and elements may have used any of our builds. Put on one zero, their energies agreed within 0.13 meV per atom in nine of ten, but about one magnetic run in fifty ended in another state."}, "notes": ["A learned potential took the relaxation's first steps, and DFT finished it. No distortion of lower symmetry was looked for, except any that an order of spins or orbitals brings, so the crystal may be unstable against one.", "The hull is built from a list of measured and predicted phases of these elements, in the same method. Most of those were relaxed by a learned potential and then loosely by DFT, which in a few left the potential's cell as it was.", "The energies of the metals with a U, and of O₂, F₂ and Cl₂, each have a shift that is fitted to measured formation enthalpies.", "A label such as Ba1 counts that element's sites, in the structure's order.", "The formation energy is relative to bcc Ba, hcp Y (ferromagnetic in r²SCAN, unlike the real metal; the moments lower that metal by about 40 meV per Y atom), Co's fitted energy and O₂'s fitted energy.", "Our list of phases has no other structure of this formula, so none was compared.", "In our tests on oxides, the gap in r²SCAN with a U missed measured ones by 0.5 eV on average, and was about as often too wide as too narrow.", "r²SCAN+U can choose the wrong magnetic order, or give one to a crystal that really has none."], "caution": "Some of these results are doubtful; see the notes after them.", "values": {"formation_energy_eV_per_atom": -3.14, "energy_above_hull_meV_per_atom": 0, "band_gap_eV": 2.57, "gap_is_direct": false, "least_direct_gap_eV": 2.74, "density_g_per_cm3": 6.06, "volume_Å3_per_atom": 14.21, "magnetic_order": "ferromagnetic", "kind_of_order_is_decided_in_this_method": false, "net_moment_μB_per_formula_unit": 12.0, "dimensions_of_bonding": 3, "is_polar": false, "nearest_neighbours_Å": {"Co–O": 2.0, "Y–O": 2.28, "Ba–O": 2.67}, "neighbours": {"Ba1": "10 O (2 at 2.86 and 8 at 2.91 Å)", "Ba2": "10 O at 2.67 to 3.24 Å and 1 Co at 3.24 Å", "Y1": "7 O at 2.28 to 2.44 Å and 2 Co at 2.86 and 3.07 Å", "Y2": "7 O (4 at 2.30, 1 at 2.31 and 2 at 2.41 Å)", "Co": "5 O (1 at 2.00, 2 at 2.03 and 2 at 2.11 Å) and 2 Y at 2.86 and 3.07 Å [CoO₅ square pyramid]", "O1": "4 Y at 2.31 Å and 2 Ba at 2.86 Å", "O2": "1 Co at 2.00 Å, 1 Y at 2.44 Å and 4 Ba (1 at 2.67, 1 at 2.74 and 2 at 2.86 Å)", "O3 and O4": "1 Co at 2.03 to 2.11 Å, 3 Y at 2.28 to 2.41 Å and 2 Ba at 2.90 to 3.24 Å"}, "shortest_distances_of_other_pairs_Å": {"Y–Y": 3.27, "Ba–Y": 3.46, "Ba–Ba": 3.94}, "lowest_mixture_of_other_formulas": [{"formula": "BaY2CoO5", "space_group": "Pnma", "share_of_atoms": 0.829, "formation_energy_eV_per_atom": -3.146, "structure_is_from": "the Materials Project"}, {"formula": "BaY2O4", "space_group": "Pnma", "share_of_atoms": 0.092, "formation_energy_eV_per_atom": -3.67, "structure_is_from": "the Materials Project"}, {"formula": "Ba2CoO3", "space_group": "C2/c", "share_of_atoms": 0.079, "formation_energy_eV_per_atom": -2.372, "structure_is_by_analogy": true}], "energy_above_that_mixture_meV_per_atom": -7}, "structure": {"cell": {"a": 13.747, "c": 5.714}, "sites": [["Ba", "2a", 0, 0, 0], ["Ba", "8h", 0.1386, 0.4633, 0], ["Y", "8h", 0.1668, 0.7514, 0], ["Y", "8h", 0.357, 0.5885, 0], ["Co", "8h", 0.0411, 0.2485, 0], ["O", "2b", 0, 0, 0.5], ["O", "8h", 0.0381, 0.6292, 0], ["O", "16i", 0.0478, 0.8213, 0.2494], ["O", "16i", 0.1472, 0.2584, 0.246]], "relaxed_in": "r²SCAN+U (U = 2.3 eV on Co)", "before_relaxation": {"source": "a guess, made by putting other elements into another crystal's structure, and relaxing or resizing it with learned potentials", "space_group": "I4/m", "cell": {"a": 13.667, "c": 5.661}, "sites": [["Ba", "2a", 0, 0, 0], ["Ba", "8h", 0.1368, 0.4615, 0], ["Y", "8h", 0.1624, 0.7492, 0], ["Y", "8h", 0.3567, 0.5894, 0], ["Co", "8h", 0.0443, 0.2425, 0], ["O", "2b", 0, 0, 0.5], ["O", "8h", 0.0374, 0.6306, 0], ["O", "16i", 0.0449, 0.8205, 0.2466], ["O", "16i", 0.1465, 0.2586, 0.2402]]}}, "notes_on_the_results": {"notes": ["Another state ties with parallel spins, which are shown by convention.", "The lowest orders that were compared lie within 1 meV per magnetic atom of each other, so in this method the crystal would order only below about 10 K, if at all, unless other pairs of spins couple more strongly.", "Through its 10 O, Ba1 shares faces with 8 Y, edges with 4 Y and 4 Co, and corners with 10 Ba. Through its 10 O, Ba2 shares faces with 4 Ba, 4 Y and 3 Co, edges with 1 Ba and 2 Y, and corners with 4 Ba, 5 Y and 1 Co. Through its 7 O, Y1 shares faces with 3 Ba and 1 Co, edges with 2 Ba, 5 Y and 1 Co, and corners with 3 Ba, 2 Y and 2 Co. Through its 7 O, Y2 shares faces with 3 Ba and 2 Y, edges with 1 Ba, 3 Y and 2 Co, and corners with 2 Ba, 3 Y and 2 Co. Through its 5 O, Co shares faces with 3 Ba and 1 Y, edges with 1 Ba and 3 Y, and corners with 1 Ba and 4 Y.", "The relaxed crystal is itself among the listed phases, one built by analogy with a form of Ba₅Gd₈Co₄O₂₁.", "The magnetic order is undecided, since the lowest states are too close to rank with confidence.", "The gap depends on the order: in r²SCAN+U and on the same k-points, another state, with opposed spins and no net moment, has a gap that is 0.22 eV wider.", "Occupations of the d shells' natural orbitals, out of 1 for each spin, with U = 2.3 eV on Co: Co, majority 1.00 × 2, 0.99 × 2, 0.98 and minority 0.98 × 2, 0.16, 0.12, 0.07.", "The electrons with a U may settle in several states, and this is the lowest that a search found in this cell.", "The band gap runs from the top of the valence bands at the zone-boundary point k = (0.5, 0.5, 0) in the majority spin to the bottom of the conduction bands at the zone-boundary point k = (1, 0, 0) in the other. The least direct gap within one spin lies at the zone-boundary point k = (1, 0, 0). Here k is in the reciprocal axes of the conventional cell."]}, "run_times": {"relaxation_and_ground_state": ["The learned potential PET-OMat, first guess at the structure, which DFT may not use (38 atoms): 6 s on 4 vCPUs (AMD EPYC).", "r²SCAN+U single point, 17 runs (spin-polarised): from 16 s (38 atoms, 24 k-points) to 5.2 min (76 atoms, 48 k-points) on 16 vCPUs (Intel Xeon), summing to 18 min.", "r²SCAN+U single point, 3 runs (38 atoms, light settings): from 19 s (24 k-points) to 36 s (12 k-points, spin-polarised) on 4 vCPUs (Intel Xeon), summing to 86 s.", "r²SCAN+U search for the lowest filling of the orbitals, 2 runs (38 atoms, 3×3×3 k-mesh, spin-polarised, light settings): 28 s to 2.2 min each on 16 vCPUs (Intel Xeon).", "r²SCAN+U relaxation (38 atoms, 24 k-points, spin-polarised, 5 steps): 56 s on 16 vCPUs (Intel Xeon).", "r²SCAN+U single point with band energies, 2 runs (38 atoms, 96 k-points, spin-polarised): 52 s (bands at 37 k-points) and 82 s (bands at 8 k-points) on 16 vCPUs (Intel Xeon).", "Together these used 6.6 vCPU-hours."]}}